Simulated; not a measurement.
{"formula": "Mg6InSn5", "space_group": "Immm", "property": "electric field gradients and quadrupole couplings", "method": {"name": "r²SCAN", "program": "dft", "known_error": "In our tests on 74 crystals, 83 quadrupole couplings of various elements lay typically 10% from the measured ones, and within 25% four times in five, though small ones can be far off."}, "notes": ["The gradients are for atoms at rest. Vzz is the tensor's principal value of largest size. A coupling is the size of eQVzz/h, for the isotope's tabulated quadrupole moment Q (Stone, IAEA, INDC(NDS)-0833, 2021). A site's number counts its element's sites in the structure's order.", "Spin–orbit coupling is left out, which can move the gradients at and beside In and Sn. In our tests it moved some heavy elements' by next to nothing, and Bi's in Bi₂Se₃ by over half.", "The remaining notes are on the crystal's structure and ground state.", "r²SCAN puts grey tin, the reference for Sn, about 0.1 eV per atom too far below white tin, the metal (against the real difference in Mehl et al., arXiv:2010.07168). So a metal's formation energy can be about 0.1 eV too high for each Sn atom, as our fit to measured intermetallics also finds, with a wide scatter. That changes its energy above the hull only where elemental Sn is a competing phase."], "caution": "Some of these results are doubtful; see the notes after them.", "values": {"sites": {"Mg1": {"Vzz_1e21_V_per_m2": 0.05, "asymmetry": 0.64, "isotope": "25Mg", "quadrupole_coupling_size_MHz": 0.262, "highest_NQR_line_MHz": 0.074}, "Mg2": {"Vzz_1e21_V_per_m2": 0.02}, "In": {"Vzz_1e21_V_per_m2": -5.18, "asymmetry": 0.03, "Vzz_axis": "along b", "isotope": "115In", "quadrupole_coupling_size_MHz": 96.7, "highest_NQR_line_MHz": 16.1}, "Sn1": {"Vzz_1e21_V_per_m2": -8.89, "asymmetry": 0.22}, "Sn2": {"Vzz_1e21_V_per_m2": -9.59, "asymmetry": 0.07}, "Sn3": {"Vzz_1e21_V_per_m2": -12.7, "asymmetry": 0.11}}}, "structure": {"cell": {"a": 4.655, "b": 8.545, "c": 14.088}, "sites": [["Mg", "4g", 0, 0.2532, 0], ["Mg", "8l", 0, 0.2483, 0.3329], ["In", "2b", 0, 0.5, 0.5], ["Sn", "2c", 0.5, 0.5, 0], ["Sn", "4i", 0, 0, 0.162], ["Sn", "4j", 0.5, 0, 0.331]], "relaxed_in": "r²SCAN", "starting_structure": "a calculated one from the Alexandria database"}, "ground_state": {"method": "r²SCAN", "program": "dft", "energy_above_hull_meV_per_atom": 104, "magnetic_order": "none"}, "notes_on_the_results": {"notes": ["By Löwdin's projections, In's p orbital along the axis of Vzz holds 1.11 electrons, and the two across it 0.81 each on average. These counts move charge from anions to cations, so they compare only between sites with like neighbours, and to about 0.03 electron. In our tests such counts followed large changes of a gradient, but not always those of about 10%.", "At Mg1, Mg2, Sn1, Sn2 and Sn3, a coarser mesh of k-points may change the gradient by up to a quarter, or by 0.04 × 10²¹ V/m² where it is small.", "At Mg2 the asymmetry comes out as 0.79, and 25Mg's coupling and highest NQR line as 0.106 and 0.029 MHz. Only Vzz is given as a value, and it shows only that the gradient is near zero, since in a metal so small a one may be mostly the k-mesh's noise.", "The remaining notes are on the crystal's structure and ground state.", "The crystal's relaxation began in space group C2/m with 12 atoms in the primitive cell, and ended within 0.03 Å of the higher symmetry of space group Immm."]}, "run_times": {"this_property": ["r²SCAN single point with electric field gradients, 2 runs (12 atoms): 13 s (324 k-points) and 22 s (768 k-points) on 16 vCPUs (AMD EPYC).", "r²SCAN single point (12 atoms, 324 k-points): 21 s on 16 vCPUs (AMD EPYC).", "Together these used 15 vCPU-minutes."]}}